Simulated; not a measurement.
{"formula": "Ca2PbSnTe4", "space_group": "P4/mmm", "property": "spin–orbit splittings at the band edges", "method": {"name": "r²SCAN with spin–orbit coupling", "program": "dft", "known_error": "In our tests on 11 semiconductors with no atom heavier than tellurium, r²SCAN's split-off energies were typically 5% under the measured ones (in Carrier and Wei, arXiv:cond-mat/0403409), while its gaps are usually too narrow, and its spin splittings have had only one test against measurement (Sakano et al., arXiv:1205.3005)."}, "notes": ["The bands, and so the gap, were made self-consistent with spin–orbit coupling, with no atom moved.", "The ground state's gap with the coupling is from another run, whose band edges were sought in another way.", "The remaining notes are on the crystal's structure and ground state.", "The ground state's two gaps alone don't show whether spin–orbit coupling has inverted the bands.", "Without spin–orbit coupling, the gap in r²SCAN+rVV10 of a compound of Pb, Bi or Po can be far wider than the real one, as it is in PbTe and Bi₂Te₃.", "With spin–orbit coupling a gap in r²SCAN+rVV10 is usually too narrow, unless the bands are inverted, so it needn't be nearer the real one than the gap without."], "structure": {"cell": {"a": 4.518, "c": 12.788}, "sites": [["Ca", "2g", 0, 0, 0.2504], ["Pb", "1c", 0.5, 0.5, 0], ["Sn", "1d", 0.5, 0.5, 0.5], ["Te", "1a", 0, 0, 0], ["Te", "1b", 0, 0, 0.5], ["Te", "2h", 0.5, 0.5, 0.2529]], "relaxed_in": "r²SCAN+rVV10", "starting_structure": "a calculated one, made by putting other elements into a structure from the Materials Project or the Crystallography Open Database and relaxing it with the learned potential PET-OMat"}, "values": {"r²SCAN_gap_without_the_coupling_eV": 0.63, "r²SCAN_gap_with_the_coupling_eV": 0.0}, "ground_state": {"method": "r²SCAN+rVV10", "program": "dft", "energy_above_hull_meV_per_atom": 9, "magnetic_order": "none"}, "notes_on_the_results": {"notes": ["With the coupling any gap is under 0.05 eV in this functional, so there are no band edges to tell of."]}, "run_times": {"this_property": ["r²SCAN single point, 2 runs (8 atoms): 6 s (32 k-points) and 11 s (128 k-points) on 4 vCPUs (Intel Xeon 6975P-C).", "r²SCAN single point with band energies, 2 runs (8 atoms, 100 k-points): 13 s (bands at 69 k-points) and 14 s (bands at 4 k-points) on 4 vCPUs (Intel Xeon).", "r²SCAN+SOC single point with band energies (8 atoms, 72 k-points, with a search for the band edges over many further k-points): 29 s on 16 vCPUs (Intel Xeon).", "Together these used 11 vCPU-minutes."]}}